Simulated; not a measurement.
{"formula": "BaAu3Si2", "space_group": "C2/m", "property": "Mössbauer parameters", "of": {"nucleus": "197Au"}, "method": {"name": "r²SCAN", "program": "dft", "known_error": "Those of linear gold(I) were 11 to 38% too small, and those of square-planar gold(III) up to 1.9 mm/s off, most of all where the measured one is near zero."}, "notes": ["Spin–orbit coupling is left out, which can move the gradients at and beside Au. In our tests it moved some heavy elements' by next to nothing, and Bi's in Bi₂Se₃ by over half.", "The line was fitted to shifts from −1.47 to +2.45 mm/s, so one outside that range may be further off."], "structure": {"cell": {"a": 12.596, "b": 4.705, "c": 4.831, "beta": 109.4}, "sites": [["Ba", "2a", 0, 0, 0], ["Au", "2d", 0, 0.5, 0.5], ["Au", "4i", 0.246, 0, 0.669], ["Si", "4i", 0.3042, 0, 0.2072]], "relaxed_in": "r²SCAN", "starting_structure": "a calculated one from the Alexandria database"}, "values": {"sites": {"Au1": {"isomer_shift_mm_per_s": null, "quadrupole_splitting_mm_per_s": -6.09, "Vzz_1e21_V_per_m2": -57.4, "asymmetry": 0.03, "Vzz_axis": "towards a neighbouring Si"}, "Au2": {"isomer_shift_mm_per_s": null, "quadrupole_splitting_mm_per_s": 3.34, "Vzz_1e21_V_per_m2": 30.9, "asymmetry": 0.33, "Vzz_axis": "at 75° to its shortest bond (to Si)"}}}, "ground_state": {"method": "r²SCAN", "program": "dft", "energy_above_hull_meV_per_atom": 16, "magnetic_order": "none"}, "notes_on_the_results": {"notes": ["The parameters are for atoms at rest. Velocities are for the γ ray of 77.3 keV. The splitting has the sign of eQVzz, for the ground level's tabulated quadrupole moment Q of +547 mb (Stone, IAEA, INDC(NDS)-0833, 2021). A site's number counts its element's sites in the structure's order.", "At Au1 the isomer shift comes out as +6.52 mm/s.", "At Au2 the isomer shift comes out as +3.63 mm/s.", "By Löwdin's projections in the DFT code, Au1's d orbitals hold 9.63 electrons, and dxy + dx²−y² − (dxz + dyz)/2 − dz² is +0.15, with z along the axis of Vzz; Au2's d orbitals hold 9.56 electrons, and dxy + dx²−y² − (dxz + dyz)/2 − dz² is −0.16, with z along the axis of Vzz. These counts move charge from anions to cations, so they compare only between sites with like neighbours, and to about 0.03 electron. A positive imbalance makes Vzz more positive, but uneven p orbitals, which aren't counted, often outweigh it.", "The isomer shift is against a source in Pt, from the density at the nucleus by a straight line that is fitted to the measured shifts of 12 sites. It misses those by nearly a fifth of their range, so the shift isn't given as a value."]}, "run_times": {"this_property": ["r²SCAN single point with electric field gradients (6 atoms, 3,087 k-points): 5.2 min on 4 vCPUs (Intel Xeon).", "r²SCAN single point with electric field gradients on a coarser k-mesh as a check (6 atoms, 1,620 k-points): 76 s on 4 vCPUs (Intel Xeon).", "r²SCAN single point (6 atoms, 750 k-points): 38 s on 4 vCPUs (AMD EPYC).", "Together these used 28 vCPU-minutes."]}}